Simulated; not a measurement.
{"formula": "BaC2O4", "space_group": "P-1", "property": "band gap under pressure", "method": {"name": "r²SCAN, from cells of slightly less and more volume with the shape and atoms relaxed, at 0 K", "program": "dft", "known_error": "In our tests of r²SCAN on nine mostly stiff crystals without moments, the gap's dE/d ln V was on average 1.0 eV from the measured one and its dE/dP 7 meV per GPa, though a soft crystal's error per GPa can be many times that."}, "notes": ["The remaining notes are on the crystal's structure and ground state.", "The gap in r²SCAN is typically 20 to 30% too narrow, by our tests."], "caution": "Some of these results are doubtful; see the notes after them.", "structure": {"cell": {"a": 4.4, "b": 5.183, "c": 8.487, "alpha": 98.11, "beta": 92.24, "gamma": 93.36}, "sites": [["Ba", "2i", 0.1925, 0.9736, 0.2664], ["C", "2i", 0.3689, 0.4917, 0.56], ["C", "2i", 0.374, 0.3994, 0.021], ["O", "2i", 0.2312, 0.4611, 0.1443], ["O", "2i", 0.269, 0.2649, 0.5764], ["O", "2i", 0.2842, 0.7031, 0.6283], ["O", "2i", 0.3329, 0.1857, 0.9299]], "relaxed_in": "r²SCAN", "starting_structure": "a calculated one from the Open Quantum Materials Database"}, "values": {"gap_slope_with_pressure_meV_per_GPa": -91.9, "gap_slope_with_log_volume_eV": 2.94, "least_direct_gap_slope_with_log_volume_eV": null, "hydrostatic_bulk_modulus_GPa": 32.0}, "ground_state": {"method": "r²SCAN", "program": "dft", "energy_above_hull_meV_per_atom": 77, "band_gap_eV": 3.61, "magnetic_order": "none"}, "notes_on_the_results": {"notes": ["With 2% less and more volume (steps of 0.02 in ln V), and the shape and atoms relaxed, the pressure changes by +0.74 and −0.54 GPa, which is a bulk modulus of 32.0 GPa. Each 1% of volume changes a by 0.15%, b by −0.02% and c by 0.94%, and the angles too.", "The r²SCAN gap changes by −60 meV when squeezed and by +57 meV when stretched, so dE/d ln V is 2.94 eV and dE/dP is −91.9 meV per GPa.", "The least direct gap changes by −41 meV when squeezed and by +66 meV when stretched. Those make no single slope. The squeezed side alone gives a dE/d ln V of 2.05 eV and the stretched side 3.30, and neither counts as a result.", "The remaining notes are on the crystal's structure and ground state.", "The crystal's relaxation began in space group P-1 with 28 atoms in the primitive cell, and ended within 0.03 Å of a smaller cell in that group."]}, "run_times": {"this_property": ["r²SCAN relaxation in a fixed cell, 11 runs (14 atoms, 210 k-points): from 13 s (1 step) to 96 s (6 steps) on 16 vCPUs, summing to 6.0 min.", "r²SCAN single point with band energies, 3 runs (14 atoms, 60 k-points, bands at 106 k-points): 8 to 24 s each on 16 vCPUs (Intel Xeon), summing to 40 s.", "Together these used 1.8 vCPU-hours."]}}